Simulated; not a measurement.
{"formula": "Sr2InAlTe5", "space_group": "Cmc2_1", "property": "refractive index and optical absorption", "method": {"name": "r²SCAN+rVV10 by independent particles, moved to HSE06's gap, without excitons, local fields, phonons or spin–orbit coupling", "program": "dft", "known_error": "In our tests on 54 crystals with direct gaps over 1.2 eV, it missed the refractive index measured below the gap by 3% on average, while Abbe numbers were about a quarter too high, and absorption near the edge was often only half the measured."}, "notes": ["If p, d or f levels of Te form a band edge, spin–orbit coupling mixes them, which can brighten a weak or forbidden transition, though not one that parity forbids, and can shrink the spread between polarisations.", "The onsets share the error of HSE06's gap. In our tests on 150 semiconductors to which it gave 1 to 4 eV, HSE06 missed the measured gap by 0.3 eV on average, and was up to about 1 eV too narrow in ionic ones.", "The remaining notes are on the crystal's structure and ground state.", "Without spin–orbit coupling, a narrow gap in r²SCAN+rVV10 of a compound of Sb, Te, Hg or Tl can be too wide as well as too narrow.", "With spin–orbit coupling a gap in r²SCAN+rVV10 is usually too narrow, so it needn't be nearer the real one than the gap without."], "caution": "Some of these results are doubtful; see the notes after them.", "structure": {"cell": {"a": 4.3, "b": 20.609, "c": 13.324}, "sites": [["Sr", "4a", 0, 0.1119, 0], ["Sr", "4a", 0, 0.1174, 0.3791], ["In", "4a", 0, 0.2274, 0.6523], ["Al", "4a", 0, 0.4336, 0.23], ["Te", "4a", 0, 0.044, 0.6198], ["Te", "4a", 0, 0.28, 1.0017], ["Te", "4a", 0, 0.3132, 0.2994], ["Te", "4a", 0, 0.3616, 0.6863], ["Te", "4a", 0, 0.4946, 0.3986]], "relaxed_in": "r²SCAN+rVV10", "starting_structure": "a calculated one from the Alexandria database"}, "values": {"refractive_index_at_long_wavelengths": 2.87, "electronic_permittivity": 8.23, "refractive_index_at_589_nm": 3.19, "refractive_index_at_589_nm_by_polarisation": {"along a": 3.46, "along b": 3.14, "along c": 2.96}, "birefringence_at_long_wavelengths": 0.178, "birefringence_at_589_nm": 0.502, "abbe_number": null, "onset_of_direct_absorption_at_1_per_μm_eV": 1.57, "onset_above_band_gap_eV": 0.31, "onset_of_direct_absorption_at_10_per_μm_eV": 1.89, "direct_absorption_at_589_nm_per_μm": 12, "efficiency_of_an_ideal_solar_cell_0.5_μm_thick_by_direct_absorption_percent": 24.0}, "ground_state": {"method": "r²SCAN+rVV10", "program": "dft", "energy_above_hull_meV_per_atom": 42, "magnetic_order": "none"}, "notes_on_the_results": {"notes": ["Every transition is moved up by 0.30 eV, which makes the least direct gap 1.41 eV, as in HSE06. The band gap in HSE06 is 1.26 eV, and without phonons nothing is absorbed between the two.", "The transition across r²SCAN+rVV10's least direct gap, at Γ, is weak: its Kane energy 2|p|²/m is 0.44 eV, as a mean over polarisations (0.00 along a, 0.00 along b and 1.3 along c). The first transition at that point whose mean Kane energy is 1 eV or more lies 0.34 eV higher.", "Some polarisation reaches 1 per μm at 1.52 eV, and at 1.60 eV all of them do, a spread of 0.08 eV. By axis, it is first reached at 1.59 eV along a, 1.60 eV along b and 1.52 eV along c.", "Up to 8 eV, the mean ε₂, smoothed by 0.1 eV, has peaks of 3.9 at 2.1 eV and 14 at 4.8 eV.", "Light of 589 nm lies above the direct gap, so the index there is the real part of a complex one, which we haven't tested and which can change fast with the wavelength. The mean index doesn't rise from 656 nm to 486, where it is 3.47 and 3.10, so it has no Abbe number.", "Sunlight (AM1.5G) offers 37.3 mA/cm² above the band gap of 1.26 eV, of which a film 500 nm thick on a mirror, with no reflection at its front, absorbs 27.4 by direct transitions. With only the radiative loss of a perfect absorber with that gap, a film's efficiency would be 24.0%.", "Spin–orbit coupling, which is left out, narrows the least direct gap by 0.20 eV, and may move the onsets by as much."]}, "run_times": {"this_property": ["HSE06 single point with band energies (18 atoms, 24 k-points, bands at 6 k-points): 70 s on 32 vCPUs (Intel Xeon).", "r²SCAN+rVV10 single point with independent-particle optics (18 atoms, 81 k-points, 238 bands, k·p interpolation between the k-points): 94 s on 16 vCPUs (Intel Xeon).", "r²SCAN+rVV10 single point with independent-particle optics (18 atoms, 81 k-points, 1 k-point for the optics, 50 empty bands): 25 s on 16 vCPUs (AMD EPYC).", "Together these used 69 vCPU-minutes."]}}